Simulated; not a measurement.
{"formula": "Tl2NiCl5", "space_group": "P4/mmm", "property": "effective masses", "method": {"name": "r²SCAN+U+rVV10 without spin–orbit coupling or phonons, as the bare bands' conductivity masses, averaged over each edge's carriers at 300 K", "program": "The DFT code and BoltzTraP2 26.3.1", "known_error": "We have no test on magnets, whose masses depend strongly on the functional and the U."}, "notes": ["A carrier's mass is the harmonic mean over directions.", "The distance to the next band is the least at one k-point, among the states within 0.1 eV of the edge.", "The masses are averaged over magnetic domains.", "Spin–orbit coupling on its heavy atoms can change the masses markedly.", "The moments are held in their order, which a real crystal may have lost at 300 K. Another order, even of nearly the same energy, can halve or double a heavy mass.", "Values are capped at 50 mₑ. A heavier mass is only rough, and the interpolation's noise can make it far too light.", "These masses can depend strongly on the U, and with the same U two codes differed by a quarter in one of our tests. Real carriers in such a crystal may hop as small polarons, which are left out.", "The remaining notes are on the crystal's structure and ground state.", "In our tests on five chlorides and bromides, the gap in r²SCAN with a U was up to 1.5 eV too narrow.", "r²SCAN+U+rVV10 can choose the wrong magnetic order, or give one to a crystal that really has none."], "caution": "Some of these results are doubtful; see the notes after them.", "values": {"electron_mass_mₑ": 2.4, "electron_masses_by_direction_mₑ": {"in the ab plane": 1.6, "along c": "over 50"}, "electron_density_of_states_mass_mₑ": 4.9, "effective_density_of_conduction_states_at_300_K_per_cm3": 2.8e+20, "distance_to_the_next_conduction_band_of_its_spin_eV": 1.65, "hole_mass_mₑ": 1.5, "hole_masses_by_direction_mₑ": {"in the ab plane": 1.1, "along c": 4.5}, "hole_density_of_states_mass_mₑ": 4.5, "effective_density_of_valence_states_at_300_K_per_cm3": 2.4e+20, "distance_to_the_next_valence_band_of_its_spin_eV": 0.0}, "structure": {"cell": {"a": 6.647, "c": 4.855}, "sites": [["Tl", "2e", 0, 0.5, 0.5], ["Ni", "1a", 0, 0, 0], ["Cl", "1b", 0, 0, 0.5], ["Cl", "4j", 0.2392, 0.2392, 0]], "relaxed_in": "r²SCAN+U+rVV10 (U = 2.4 eV on Ni)", "starting_structure": "a calculated one from the Alexandria database"}, "ground_state": {"method": "r²SCAN+U+rVV10", "program": "dft", "energy_above_hull_meV_per_atom": 153, "magnetic_order": "antiferromagnetic"}, "notes_on_the_results": {"notes": ["Electrons: 1.65 mₑ in the ab plane and 65 along c, with a harmonic mean of 2.45. Their density-of-states mass, with all bands and valleys, is 4.94 mₑ. At the edge's own wavevector, the next band of its spin lies 1.73 eV higher. Among the states within 0.1 eV of the edge, that vertical distance falls to about 1.65 eV.", "The gap of these bands, 0.30 eV, is well under HSE06's, 1.11, but HSE06 can overstate the gaps of such compounds, so either may be the nearer.", "The real crystal may be a metal, without these band edges.", "The magnetic cell is twice as large as the crystal's primitive cell. That folds the bands, so the next band can be the same one, brought from another wavevector."]}, "run_times": {"this_property": ["r²SCAN+U+rVV10 single point with band energies, 7 runs (16 atoms, 96 k-points, spin-polarised): from 15 s (bands at 1 k-point) to 4.2 min (bands at 320 k-points) on 16 vCPUs, summing to 6.7 min.", "BoltzTraP2, band interpolation and Boltzmann transport (16 atoms, 12 bands, 534 irreducible k-points): 26 s on 4 vCPUs (Intel Xeon).", "Together these used 1.8 vCPU-hours."]}}